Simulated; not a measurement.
{"formula": "Ba6Pt2NBr3", "space_group": "C2/m", "property": "orbital make-up of the electronic states", "method": {"name": "r²SCAN+rVV10, with Löwdin's projections of the states", "program": "our DFT code", "known_error": "In our tests on 61 crystals, our DFT code and VASP agreed within 0.05 eV on a centre and 1 point on a share nine times in ten, but another choice of orbitals often changes a share by 10 to 60% of itself, and typically moves a centre by 0.1 eV, or by 0.3 for an early metal's d and 0.7 for a metal's p."}, "notes": ["Our DFT code projects the states on free atoms' orbitals, made orthogonal by Löwdin's method, and our own script averages over energy, so counts and shares are approximate.", "A shell's centre is the mean energy of the middle 80% of its filled states, over all its element's atoms, and its marks are the means around their 10% and 90% points. Its count includes its share of the bonds, so a formally empty shell has one too.", "What a shell has below the lowest energy that is counted, as in the 2s bands of N, O and F, is left out, so its count can be short.", "Energies are from the Fermi level, and states are counted down to −12 eV, or −17 for Ba 5p. A shell may have gaps between its marks, so its centre is a mean and needn't be a level. Weight in a distant band can pull a mark far out, and the centre too.", "Densities of states are of both spins, and are converged to about 5%, except beside narrow peaks and in dips. Those at the Fermi level are averaged over about 0.1 eV, so beside a steep edge they take in its tail.", "The rest of the states lies in shells that aren't named, such as most elements' outer s, or in no orbital, as between the atoms. Most metals' empty p shells aren't projected on, so their neighbours' counts and shares take in part of that weight.", "The empty d shell of Ba is projected on for the shares, and not for the counts.", "The d shell of Ba is wide enough to take in part of the neighbours' states, so its weight at the Fermi level can be too high.", "These states are calculated without spin–orbit coupling, which would split Ba 5p, Br 4p and Pt 5d."], "values": {"filled_shells": {"Ba 5p": {"electrons_per_atom": 5.9, "centre_eV": -14.32, "lower_mark_eV": -14.8, "upper_mark_eV": -13.8}, "Pt 5d": {"electrons_per_atom": 9.5, "centre_eV": -3.26, "lower_mark_eV": -3.6, "upper_mark_eV": -3.1}, "N 2p": {"electrons_per_atom": 4.7, "centre_eV": -2.04, "lower_mark_eV": -2.2, "upper_mark_eV": -2.0}, "Br 4p": {"electrons_per_atom": 5.7, "centre_eV": -5.57, "lower_mark_eV": -5.9, "upper_mark_eV": -5.1}}, "states_at_the_fermi_level_per_eV_per_atom": 0.44, "mean_states_per_eV_per_atom_in_ranges_from_the_fermi_level": {"−1.5 to 0 eV": 0.11, "−0.3 to 0 eV": 0.41, "0 to 0.3 eV": 0.86, "0 to 1.5 eV": 0.73}, "shares_at_the_fermi_level_percent": {"Ba 5d": 68, "N 2p": 4, "Br 4p": 3, "Pt 5d": 2, "the rest": 24}, "states_at_the_fermi_level_per_eV_per_atom_of_its_element": {"Ba 5d": 0.6, "Pt 5d": 0.04, "N 2p": 0.21, "Br 4p": 0.046}}, "structure": {"cell": {"a": 7.59, "b": 13.147, "c": 8.329, "beta": 107.68}, "sites": [["Ba", "4i", 0.2329, 0, 0.7961], ["Ba", "8j", 0.2189, 0.1509, 0.201], ["Pt", "4g", 0, 0.3342, 0], ["N", "2a", 0, 0, 0], ["Br", "2d", 0, 0.5, 0.5], ["Br", "4h", 0, 0.1731, 0.5]], "relaxed_in": "r²SCAN+rVV10", "starting_structure": "a calculated one from the Alexandria database"}, "ground_state": {"method": "r²SCAN+rVV10", "program": "our DFT code", "energy_above_hull_meV_per_atom": 31, "magnetic_order": "none"}, "notes_on_the_results": {"notes": ["Within 1.5 eV of the Fermi level the density of states, per eV and atom and averaged over about 0.1 eV, is highest (1.01) at +0.25 eV. It stays above half of that from +0.03 to +0.38 eV. Unaveraged, it is under 0.002, as in a gap or a very light band, from about −1.93 to −0.53 eV."]}, "run_times": {"this_property": ["Our DFT code, r²SCAN+rVV10 single point with density of states, 2 runs (12 atoms, 180 k-points, 1,089-point k-mesh for the density of states): 62 s to 2.0 min each on 16 vCPUs (Intel Xeon).", "Of these, the runs added for the analysis of the shells (methods run: r²SCAN+rVV10) used 17 vCPU-minutes.", "Of these, the runs added for the analysis of the Fermi level (methods run: r²SCAN+rVV10) used 32 vCPU-minutes.", "A calculation may also rest on runs that weren't added for it."]}}